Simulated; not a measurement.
{"property": "adsorption energy", "adsorbate": "aniline", "adsorbate_name": "aniline", "adsorbate_formula": "C6H7N", "surface": "bare bixbyite In₂O₃(111)", "series": ["Adsorption of aniline on bare oxides, changing the oxide", "Adsorption of aniline on bixbyite In₂O₃(111), changing how the surface is ended"], "definition": "The energy of the slab with one adsorbate, less those of the relaxed clean slab and the free adsorbate, so that a negative one means binding. It has no zero-point, thermal or spin–orbit term.", "method": "Plane-wave PAW DFT, with a dipole correction and Gaussian smearing of 0.01 eV, extrapolated to none. r²SCAN+rVV10 relaxed the slabs at a cutoff of 570 eV with the Γ point. rev-vdW-DF2, RPBE-D3, HSE06-D3 and ωB97M-V are self-consistent single points on those structures, at 510 eV (570 for ωB97M-V). D3 is the dftd3 library's, with zero damping for RPBE and Becke–Johnson damping for HSE06. The free adsorbate is in a box, at Γ, relaxed from a conformer that the learned potential OrbMol chose. The DFT code's cutoffs are the middle of a smooth edge, and its single points have its search for lower electronic states. The slab's runs have no spin, and that with the adsorbate was tested for a magnetic state.", "slab": "The slab was cut from the bulk crystal, with 3 trilayers, of which the lowest is held. Its back is bare and relaxed. Its cell has 72 O and 48 In, and one adsorbate on one side, which is 0.56 per nm².", "search": "The learned potential PET-MAD with D3 and another learned potential proposed poses from 240 starts and 64 further moves. DFT took a few steps in 10 trials, and went on to relax 4. The search was for the whole molecule, and didn't look for its reactions, whose products may lie much lower. Starts were put in contact, so a barrier may lie between the gas and a structure here.", "known_errors": "Against 25 measured energies of small molecules on bare MgO, TiO₂ and ZnO, r²SCAN+rVV10 passed our check. It missed them by 0.12 eV on average (20% of their mean), always binding too strongly, and changes between like cases by 0.08 eV (23%). The other methods' errors in the energies were 9% in rev-vdW-DF2, 17% in RPBE-D3, 24% in HSE06-D3 and 19% in ωB97M-V. In 76 adsorptions of molecules on silicon and, less often, its oxide and nitride, mostly weak ones, the mean differences from our values corrected to CCSD(T) were 8% (0.05 eV) for r²SCAN+rVV10, 10% for rev-vdW-DF2, 12% for ωB97M-V, 15% for RPBE-D3 and 17% for HSE06-D3. In 70 random cases, two searches that were at least as thorough as this one differed by over 0.05 eV in five (by up to 1.2 eV, or about 50%), and in a sixth only one of them found a minimum with the molecule whole. So a lower structure is missed in a few per cent or more. In 25 cases, 1.3 to 2 times the area moved the energy by 0.02 eV on average (1%), and 0.19 at most. In 27 cases on nine crystalline faces, a slab half as thick again moved it by 0.01 eV on average (1%) and 0.08 at most, but on rutile TiO₂(110) the thickness moved it by up to 0.3 eV (12%).", "adsorption_energy_eV": {"r²SCAN+rVV10": -1.79, "rev-vdW-DF2": -1.46, "RPBE-D3": -1.37, "HSE06-D3": -1.81, "ωB97M-V": -1.83}, "agreement": "The 5 functionals agree on the sign. They span 0.46 eV, or 26% of r²SCAN+rVV10's value.", "log10_of_the_desorption_rate_per_s": {"about": "Only an estimate, which takes the binding energy for the barrier. Its prefactor of 1e16 per second is assumed, and could be off by two or three powers of ten. Each 0.1 eV of error in the energy is about another, and r²SCAN+rVV10 mostly binds too strongly, so the true rate is probably higher, and may lie outside the range. A reaction may come first.", "150 °C": {"r²SCAN+rVV10": -5, "range_over_the_functionals": [-6, 0]}, "300 °C": {"r²SCAN+rVV10": 0, "range_over_the_functionals": [0, 4]}}, "in_r²SCAN+rVV10": {"geometry": {"about": "A bond here is a distance within 0.4 Å of the sum of two covalent radii, or 0.3 Å with H.", "binding": "Its N is bonded to 1 In of the surface. It donates 1 hydrogen bond.", "bonds_to_the_surface": {"adsorbate N (which had bonds to 1 C and 2 H) to surface In (which had bonds to 5 O)": {"ang": [2.43], "bond_index_ICOBI": [0.24]}}, "hydrogen_bonds_ang": [{"adsorbate N–H···O": 2.07}], "height_of_its_lowest_N_over_the_outermost_O_ang": 1.35, "its_most_changed_bonds_free_and_adsorbed_ang": {"N–H": [[1.007, 1.023], [1.007, 1.012]]}, "angles_free_and_adsorbed_deg": {"at its bonded N": [[112.3, 115.4, 115.4], [112.8, 116.2, 116.3]]}, "largest_move_in_the_slab_but_for_H_ang": {"O": 0.11}, "shortest_distance_to_its_periodic_images_ang": 8.82}, "parts_of_the_energy_eV": {"straining_the_slab": 0.12, "straining_the_adsorbate": 0.02, "joining_the_two_in_those_shapes": -1.93}, "rVV10's_term_within_the_whole_eV": -0.52, "bader_charges_e": {"net_on_the_adsorbate's_atoms": 0.13, "at_its_closest_bonds_before_and_after": {"adsorbate N (which had bonds to 1 C and 2 H)": [-1.15, -1.22], "surface In (which had bonds to 5 O)": [1.89, 1.92]}}, "dipole_of_the_free_adsorbate_debye": 1.7, "shift_of_the_vacuum_level_on_adsorption_eV": -0.58, "other_relaxed_structures": [{"binding": "Its N is bonded to 1 In of the surface.", "closest_bonds": ["adsorbate N (which had bonds to 1 C and 2 H) to surface In (which had bonds to 5 O), 2.41 Å"], "energy_from_the_same_zero_eV": -1.73}, {"binding": "Its N is near enough to the surface's In for a long or partial bond.", "closest_bonds": ["adsorbate N (which had bonds to 1 C and 2 H) to surface In (which had bonds to 5 O), 2.56 Å"], "energy_from_the_same_zero_eV": -1.66}, {"binding": "Its C is near enough to the surface's In for a long or partial bond. It donates 2 hydrogen bonds.", "closest_bonds": ["adsorbate C (which had bonds to 2 C and 1 H) to surface In (which had bonds to 5 O), 2.73 Å"], "energy_from_the_same_zero_eV": -1.64}], "structure": {"about": "In Å, from the slab's nearest atom, with z along the outward normal.", "cell_ang": [[14.324, 0.0, 0.0], [-7.162, 12.405, 0.0], [0.0, 0.0, 29.0]], "adsorbate": ["N 0.49 -2.39 1.34", "C 1.77 -2.92 1.54", "C 1.96 -4.29 1.71", "C 3.24 -4.80 1.88", "C 4.35 -3.96 1.84", "C 4.16 -2.59 1.65", "C 2.88 -2.07 1.49", "H 0.39 -1.38 1.49", "H -0.28 -2.92 1.73", "H 1.10 -4.96 1.78", "H 3.37 -5.87 2.03", "H 5.35 -4.36 1.99", "H 5.01 -1.92 1.64", "H 2.74 -1.00 1.39"], "nearest_atoms_of_the_slab": ["O 0.00 0.00 0.00", "O 3.57 0.22 -0.54", "In -0.22 -1.95 -0.94", "O 3.51 -6.44 -0.56", "O -1.98 -3.11 -0.36", "O 0.10 -6.43 -0.46", "In 3.68 -1.75 -1.31", "In 1.85 -5.31 -1.12", "O 5.80 -1.14 -1.35", "In 1.61 0.86 -1.14", "O 0.31 -3.93 -1.65", "O 3.53 -3.84 -1.50", "O 1.61 -1.31 -1.85", "In 5.12 -5.36 -1.37", "In -1.53 -5.09 -0.90", "O 6.99 -4.45 -1.38"]}}, "orbital_levels_from_the_vacuum_eV": {"about": "A thin slab's edges differ from a thick crystal's, and may be those of either face. An empty level within 1.2 eV of the vacuum is left out.", "r²SCAN+rVV10": {"clean_slab_over_the_whole_zone": {"highest_filled": -6.5, "lowest_empty": -5.09}, "free_adsorbate": {"highest_filled": -5.13}, "with_the_adsorbate_on_the_mesh": {"highest_filled": -5.94, "lowest_empty": -4.49, "shares_of_those_on_the_adsorbate": [0.0, 0.02]}}, "HSE06": {"clean_slab_over_the_whole_zone": {"highest_filled": -7.18, "lowest_empty": -4.79}, "free_adsorbate": {"highest_filled": -5.62}, "with_the_adsorbate_on_the_mesh": {"highest_filled": -6.63, "lowest_empty": -4.21, "shares_of_those_on_the_adsorbate": [0.06, 0.02]}}}, "runs_below": "They are those on the slab with its adsorbate, and any that ran out of memory. The references' had like inputs, and are left out with their warnings. The first steps were stopped after six on purpose, which the DFT code can call a failure.", "run_times": ["relaxations with a learned potential, and not DFT (134 atoms): 28 s on one shared H100.", "search for poses with the learned potential PET-MAD-S 1.6.0 and D3 (134 atoms): 1,689 s on 16 vCPUs (AMD EPYC).", "r²SCAN+rVV10 first steps from several poses in the DFT code, 3 runs (134 atoms): 363 to 676 s each on 8 vCPUs (AMD EPYC).", "r²SCAN+rVV10 relaxation, 4 runs (134 atoms): 231 to 748 s each on 8 vCPUs (AMD EPYC).", "r²SCAN+rVV10 single point, 4 runs (134 atoms): 218 to 380 s each on 16 vCPUs (AMD EPYC, Intel Xeon).", "rev-vdW-DF2 and RPBE single points (134 atoms): 103 s on 8 vCPUs (AMD EPYC).", "HSE06 single point (134 atoms): 15 s on one H200.", "ωB97M-V single point (134 atoms): 35 s on one H100."]}